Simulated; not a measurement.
{"formula": "C16H10AuN6NaS6", "space_group": "P2_1/c", "property": "refractive index and optical absorption", "method": {"name": "r²SCAN+rVV10 by independent particles, moved to HSE06's gap, without excitons, local fields, phonons or spin–orbit coupling", "program": "dft", "known_error": "In our tests on 54 crystals with direct gaps over 1.2 eV, it missed the refractive index measured below the gap by 3% on average, while Abbe numbers were about a quarter too high, and absorption near the edge was often only half the measured."}, "notes": ["Local fields, which are strong in a molecule or a molecular ion, would lower the index most along its bonds, and can halve the birefringence. If p, d or f levels of Au form a band edge, spin–orbit coupling mixes them, which can brighten a weak or forbidden transition, though not one that parity forbids, and can shrink the spread between polarisations.", "The onsets share the error of HSE06's gap. In our tests on 150 semiconductors to which it gave 1 to 4 eV, HSE06 missed the measured gap by 0.3 eV on average, and was up to about 1 eV too narrow in ionic ones.", "Coordinates of k are in the reciprocal axes of the conventional cell.", "The remaining notes are on the crystal's structure and ground state.", "The gap in r²SCAN+rVV10 is typically 20 to 30% too narrow, by our tests."], "values": {"refractive_index_at_long_wavelengths": 2.13, "electronic_permittivity": 4.55, "refractive_index_at_589_nm": 2.7, "refractive_index_at_589_nm_by_polarisation": {"at 25° from c": 1.74, "along b": 2.22, "at 10° from a": 3.74}, "birefringence_at_long_wavelengths": 0.946, "birefringence_at_589_nm": 1.991, "abbe_number": null, "onset_of_direct_absorption_at_1_per_μm_eV": 2.21, "onset_above_band_gap_eV": 0.03, "onset_of_direct_absorption_at_10_per_μm_eV": 2.3, "direct_absorption_at_589_nm_per_μm": 0, "efficiency_of_an_ideal_solar_cell_0.5_μm_thick_by_direct_absorption_percent": 18.1}, "structure": {"cell": {"a": 12.93, "b": 10.152, "c": 8.296, "beta": 104.72}, "sites": [["Na", "2a", 0, 0, 0], ["Au", "2d", 0.5, 0, 0.5], ["C", "4e", 0.1082, 0.0677, 0.6538], ["C", "4e", 0.1102, 0.1904, 0.5681], ["C", "4e", 0.1915, 0.5235, 0.1658], ["C", "4e", 0.1949, 0.2212, 0.4979], ["C", "4e", 0.2758, 0.5552, 0.5819], ["C", "4e", 0.274, 0.0075, 0.5939], ["C", "4e", 0.2766, 0.1314, 0.5116], ["C", "4e", 0.3827, 0.5445, 0.5605], ["N", "4e", 0.022, 0.0558, 0.7165], ["N", "4e", 0.0253, 0.2327, 0.0673], ["N", "4e", 0.1891, 0.561, 0.5947], ["H", "4e", 0.1903, 0.6174, 0.2274], ["H", "4e", 0.197, 0.1849, 0.937], ["H", "4e", 0.3856, 0.5858, 0.4398], ["H", "4e", 0.406, 0.0593, 0.0663], ["H", "4e", 0.4387, 0.5984, 0.6593], ["S", "4e", 0.0482, 0.6885, 0.8345], ["S", "4e", 0.3736, 0.6106, 0.1031], ["S", "4e", 0.3827, 0.1751, 0.4272]], "relaxed_in": "r²SCAN+rVV10", "starting_structure": "a measured one from the Crystallography Open Database"}, "ground_state": {"method": "r²SCAN+rVV10", "program": "dft", "energy_above_hull_meV_per_atom": 224, "magnetic_order": "none"}, "notes_on_the_results": {"notes": ["Every transition is moved up by 0.59 eV, which makes the least direct gap 2.17 eV, as in HSE06. That is also its band gap.", "The transition across r²SCAN+rVV10's least direct gap, at the zone-boundary point k = (0.5, 0, 0), is weak: its Kane energy 2|p|²/m is 0.10 eV, as a mean over polarisations. The first transition at that point whose mean Kane energy is 1 eV or more lies 0.18 eV higher.", "Some polarisation reaches 1 per μm at 2.17 eV, and at 2.52 eV all of them do, a spread of 0.35 eV. The first polarisation lies along b and the last nearly perpendicular to the ab plane, 90° apart.", "Up to 9 eV, the mean ε₂, smoothed by 0.1 eV, has 6 peaks, of which the lowest in energy and the most prominent are 7.2 at 2.4 eV, 4.8 at 4.3 eV, 4.4 at 4.6 eV and 5.3 at 5.2 eV.", "The mean index doesn't rise from 656 nm to 486, where it is 2.45 and 1.70, so it has no Abbe number.", "Sunlight (AM1.5G) offers 11.1 mA/cm² above the band gap of 2.17 eV, of which a film 500 nm thick on a mirror, with no reflection at its front, absorbs 10.5. With only the radiative loss of a perfect absorber with that gap, a film's efficiency would be 18.1%."]}, "run_times": {"this_property": ["HSE06 single point with band energies (80 atoms, 6 k-points, bands at 6 k-points): 50 s on 32 vCPUs (AMD EPYC).", "r²SCAN+rVV10 single point with independent-particle optics (80 atoms, 24 k-points, 397 bands, k·p interpolation between the k-points): 92 s on 16 vCPUs (AMD EPYC).", "r²SCAN+rVV10 single point with independent-particle optics (80 atoms, 24 k-points, 1 k-point for the optics, 111 empty bands): 53 s on 16 vCPUs (AMD EPYC).", "Together these used 65 vCPU-minutes."]}}